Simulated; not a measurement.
{"series": "Capture at the (+1/0) level of H_i in β-Ga₂O₃, alone and with a neighbouring defect", "what_changes": "the neighbour", "about": "These values are gathered from the members' own records, and the series may have further members that aren't given here. A pair of members is compared in the methods that have both. The methods disagree on it if two put it in opposite orders, each by more than any stated margin, and it's otherwise too close to tell if one is within that margin. Signs are counted likewise. A percentage is null where the mean size is within the margin. Agreement between methods doesn't show that they're right.", "quantities": [{"quantity": "the level above the valence band, in eV", "methods_and_checks": ["DFT, in supercells of 120 to 224 sites, with the screened hybrid HSE06, r²SCAN with 1/ε∞ of exact exchange (DD-r²SCAN), the middle-range hybrid HISS and plain r²SCAN. Each has its own band edges and its own curves, along the line between the two charges' minima. A small v is a vacancy. HSE06's levels passed their lab check, missing 55 measured ones, mostly in Si, Ge and GaN, by 0.13 eV on average (10% of the gap), while HISS's and r²SCAN's failed it. HSE06's differences within a host missed by 0.14 eV, nearly their own mean size, its only three in oxides were about 0.4 eV too shallow, and no gate oxide or silicon nitride was checked."], "members": [{"member": "Li_Ga–H_i", "note": "It lies on site 1 of Ga's 2 kinds (4 O at a mean 1.84 Å in the crystal). Its own record has further notes.", "HSE06": 1.06, "DD-r²SCAN": 1.84, "HISS": 1.64, "r²SCAN": 0.33}, {"member": "Be_Ga–H_i", "note": "It lies on site 1 of Ga's 2 kinds (4 O at a mean 1.84 Å in the crystal). It's outside the gap in r²SCAN.", "HSE06": 0.57}, {"member": "C_O–H_i", "note": "It lies on site 1 of O's 3 kinds (3 Ga at a mean 1.91 Å in the crystal). 0 is never the stable charge. Its own record has further notes.", "HSE06": 2.75, "DD-r²SCAN": 3.22, "HISS": 3.35, "r²SCAN": 1.61}, {"member": "H_i–O_i", "note": "0 is never the stable charge. Its own record has further notes.", "HSE06": 3.12, "DD-r²SCAN": 3.67, "HISS": 3.84, "r²SCAN": 2.0}, {"member": "Mg_Ga–H_i", "note": "It lies on site 2 of Ga's 2 kinds (6 O at a mean 2.00 Å in the crystal). It's outside the gap in r²SCAN.", "HSE06": 0.5, "r²SCAN": -0.08}, {"member": "Ca_Ga–H_i", "note": "It lies on site 2 of Ga's 2 kinds (6 O at a mean 2.00 Å in the crystal). It's outside the gap in r²SCAN.", "HSE06": 0.49, "DD-r²SCAN": 1.26, "HISS": 1.1, "r²SCAN": -0.08}, {"member": "Fe_Ga–H_i", "note": "It lies on site 2 of Ga's 2 kinds (6 O at a mean 2.00 Å in the crystal). Its own record has further notes.", "HSE06": 3.05, "DD-r²SCAN": 3.86, "HISS": 3.37, "r²SCAN": 2.51}, {"member": "Zn_Ga–H_i", "note": "It lies on site 1 of Ga's 2 kinds (4 O at a mean 1.84 Å in the crystal).", "HSE06": 0.67, "DD-r²SCAN": 1.41, "HISS": 1.21, "r²SCAN": 0.04}]}, {"quantity": "the mean of the two charges' relaxation energies, in eV", "methods_and_checks": ["DFT, in supercells of 120 to 224 sites, with the screened hybrid HSE06, r²SCAN with 1/ε∞ of exact exchange (DD-r²SCAN), the middle-range hybrid HISS and plain r²SCAN. Each has its own band edges and its own curves, along the line between the two charges' minima. A small v is a vacancy. These missed their lab check: 20 in HSE06, mostly in GaN, were too large by 0.17 eV on average (53% of their mean), as an offset and not a factor, though changes within a host were good to 28%."], "members": [{"member": "Li_Ga–H_i", "note": "It lies on site 1 of Ga's 2 kinds (4 O at a mean 1.84 Å in the crystal). Its own record has further notes. r²SCAN's rests on an extended curve.", "HSE06": 1.19, "DD-r²SCAN": 1.38, "HISS": 1.44}, {"member": "Be_Ga–H_i", "note": "It lies on site 1 of Ga's 2 kinds (4 O at a mean 1.84 Å in the crystal). HSE06's, DD-r²SCAN's and r²SCAN's rest on an extended curve.", "HSE06": 1.28, "DD-r²SCAN": 1.51, "HISS": 1.57}, {"member": "C_O–H_i", "note": "It lies on site 1 of O's 3 kinds (3 Ga at a mean 1.91 Å in the crystal). 0 is never the stable charge. Its own record has further notes. HSE06's, DD-r²SCAN's, HISS's and r²SCAN's rest on an extended curve.", "HSE06": 3.08, "DD-r²SCAN": 3.37, "HISS": 3.52}, {"member": "H_i–O_i", "note": "0 is never the stable charge. Its own record has further notes. HSE06's, DD-r²SCAN's, HISS's and r²SCAN's rest on an extended curve."}, {"member": "Mg_Ga–H_i", "note": "It lies on site 2 of Ga's 2 kinds (6 O at a mean 2.00 Å in the crystal). HSE06's and r²SCAN's rest on an extended curve.", "DD-r²SCAN": 1.37, "HISS": 1.47, "r²SCAN": 0.38}, {"member": "Ca_Ga–H_i", "note": "It lies on site 2 of Ga's 2 kinds (6 O at a mean 2.00 Å in the crystal). HSE06's and r²SCAN's rest on an extended curve.", "HSE06": 1.12, "HISS": 1.42, "r²SCAN": 0.38}, {"member": "Fe_Ga–H_i", "note": "It lies on site 2 of Ga's 2 kinds (6 O at a mean 2.00 Å in the crystal). Its own record has further notes. r²SCAN's rests on an extended curve.", "DD-r²SCAN": 1.06, "HISS": 1.09}, {"member": "Zn_Ga–H_i", "note": "It lies on site 1 of Ga's 2 kinds (4 O at a mean 1.84 Å in the crystal). HSE06's and r²SCAN's rest on an extended curve.", "DD-r²SCAN": 1.31, "HISS": 1.39}]}, {"quantity": "the classical barrier to capturing an electron, in eV, where the level is in the gap and the curves give one under 2.5", "methods_and_checks": ["DFT, in supercells of 120 to 224 sites, with the screened hybrid HSE06, r²SCAN with 1/ε∞ of exact exchange (DD-r²SCAN), the middle-range hybrid HISS and plain r²SCAN. Each has its own band edges and its own curves, along the line between the two charges' minima. A small v is a vacancy. These missed their lab check: half of 16 in HSE06 were 0.12 to 2.3 eV where the measured activation energy is under 0.09, so a high one doesn't show that the real capture is slow."], "members": [{"member": "Li_Ga–H_i", "note": "It lies on site 1 of Ga's 2 kinds (4 O at a mean 1.84 Å in the crystal). Its own record has further notes. HSE06's, DD-r²SCAN's and HISS's rest on an extended curve."}, {"member": "Be_Ga–H_i", "note": "It lies on site 1 of Ga's 2 kinds (4 O at a mean 1.84 Å in the crystal)."}, {"member": "C_O–H_i", "note": "It lies on site 1 of O's 3 kinds (3 Ga at a mean 1.91 Å in the crystal). 0 is never the stable charge. Its own record has further notes. HSE06's, DD-r²SCAN's and HISS's rest on an extended curve."}, {"member": "H_i–O_i", "note": "0 is never the stable charge. Its own record has further notes. HSE06's, DD-r²SCAN's, HISS's and r²SCAN's rest on an extended curve."}, {"member": "Mg_Ga–H_i", "note": "It lies on site 2 of Ga's 2 kinds (6 O at a mean 2.00 Å in the crystal)."}, {"member": "Ca_Ga–H_i", "note": "It lies on site 2 of Ga's 2 kinds (6 O at a mean 2.00 Å in the crystal)."}, {"member": "Fe_Ga–H_i", "note": "It lies on site 2 of Ga's 2 kinds (6 O at a mean 2.00 Å in the crystal). Its own record has further notes. r²SCAN's rests on an extended curve.", "HSE06": 0.01, "r²SCAN": 0.02}, {"member": "Zn_Ga–H_i", "note": "It lies on site 1 of Ga's 2 kinds (4 O at a mean 1.84 Å in the crystal)."}]}, {"quantity": "the classical barrier to capturing a hole, in eV, where the level is in the gap and the curves give one under 2.5", "methods_and_checks": ["DFT, in supercells of 120 to 224 sites, with the screened hybrid HSE06, r²SCAN with 1/ε∞ of exact exchange (DD-r²SCAN), the middle-range hybrid HISS and plain r²SCAN. Each has its own band edges and its own curves, along the line between the two charges' minima. A small v is a vacancy. These missed their lab check: half of 16 in HSE06 were 0.12 to 2.3 eV where the measured activation energy is under 0.09, so a high one doesn't show that the real capture is slow."], "members": [{"member": "Li_Ga–H_i", "note": "It lies on site 1 of Ga's 2 kinds (4 O at a mean 1.84 Å in the crystal). Its own record has further notes. DD-r²SCAN's, HISS's and r²SCAN's rest on an extended curve.", "HSE06": 0.0, "DD-r²SCAN": 0.07, "HISS": 0.02, "r²SCAN": 0.07}, {"member": "Be_Ga–H_i", "note": "It lies on site 1 of Ga's 2 kinds (4 O at a mean 1.84 Å in the crystal). HSE06's and DD-r²SCAN's rest on an extended curve.", "HSE06": 0.08, "DD-r²SCAN": 0.0, "HISS": 0.03}, {"member": "C_O–H_i", "note": "It lies on site 1 of O's 3 kinds (3 Ga at a mean 1.91 Å in the crystal). 0 is never the stable charge. Its own record has further notes.", "HSE06": 0.02}, {"member": "H_i–O_i", "note": "0 is never the stable charge. Its own record has further notes.", "HSE06": 0.0, "DD-r²SCAN": 0.01, "HISS": 0.0, "r²SCAN": 0.06}, {"member": "Mg_Ga–H_i", "note": "It lies on site 2 of Ga's 2 kinds (6 O at a mean 2.00 Å in the crystal). HSE06's and DD-r²SCAN's rest on an extended curve.", "HSE06": 0.07, "DD-r²SCAN": 0.0, "HISS": 0.01}, {"member": "Ca_Ga–H_i", "note": "It lies on site 2 of Ga's 2 kinds (6 O at a mean 2.00 Å in the crystal). HSE06's and DD-r²SCAN's rest on an extended curve.", "HSE06": 0.07, "DD-r²SCAN": 0.0, "HISS": 0.01}, {"member": "Fe_Ga–H_i", "note": "It lies on site 2 of Ga's 2 kinds (6 O at a mean 2.00 Å in the crystal). Its own record has further notes."}, {"member": "Zn_Ga–H_i", "note": "It lies on site 1 of Ga's 2 kinds (4 O at a mean 1.84 Å in the crystal). HSE06's, DD-r²SCAN's and r²SCAN's rest on an extended curve.", "HSE06": 0.03, "DD-r²SCAN": 0.02, "HISS": 0.0}]}]}